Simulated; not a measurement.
{"formula": "FrPH2", "space_group": "Pmmn", "property": "electric field gradients and quadrupole couplings", "method": {"name": "r²SCAN+rVV10", "program": "dft", "known_error": "In our tests on 74 crystals, 83 quadrupole couplings of various elements lay typically 10% from the measured ones, and within 25% four times in five, though small ones can be far off."}, "notes": ["The gradients are for atoms at rest. Vzz is the tensor's principal value of largest size. A coupling is the size of eQVzz/h, for the isotope's tabulated quadrupole moment Q (Stone, IAEA, INDC(NDS)-0833, 2021).", "We haven't compared a gradient at Fr with measurement, so the known error doesn't cover it.", "Our tests had no ²H.", "The values leave out spin–orbit coupling.", "The remaining notes are on the crystal's structure and ground state.", "Nearly all the compounds of Fr from which the hull is built are copies of like elements' compounds, so a missing competing phase is likelier than usual.", "The gap in r²SCAN+rVV10 is typically 20 to 30% too narrow, by our tests."], "caution": "Some of these results are doubtful; see the notes after them.", "structure": {"origin_choice": 2, "cell": {"a": 4.648, "b": 6.041, "c": 7.696}, "sites": [["Fr", "2a", 0.25, 0.25, 0.2324], ["P", "2a", 0.25, 0.25, 0.7501], ["H", "4f", 0.0267, 0.25, 0.6227]], "relaxed_in": "r²SCAN+rVV10", "starting_structure": "a guess, made by putting other elements into another crystal's structure, with its cell estimated from like compounds, by learned potentials and a fit to DFT's volumes"}, "values": {"sites": {"Fr": {"Vzz_1e21_V_per_m2": -5.13, "asymmetry": 0.06}, "P": {"Vzz_1e21_V_per_m2": -12.4, "asymmetry": 0.8}, "H": {"Vzz_1e21_V_per_m2": 1.77, "asymmetry": 0.17, "Vzz_axis": "towards a neighbouring P", "isotope": "2H", "quadrupole_coupling_size_MHz": 0.122, "highest_NQR_line_MHz": 0.097}}}, "ground_state": {"method": "r²SCAN+rVV10", "program": "dft", "energy_above_hull_meV_per_atom": 0, "magnetic_order": "none"}, "notes_on_the_results": {"notes": ["Where the asymmetry is near 1, Vzz's sign and axis say little."]}, "run_times": {"this_property": ["r²SCAN+rVV10 single point with electric field gradients (8 atoms, 180 k-points): 16 s on 4 vCPUs (Intel Xeon)."]}}